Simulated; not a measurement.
{"formula": "Nb6WRh", "space_group": "Pm-3", "property": "electric field gradients and quadrupole couplings", "method": {"name": "r²SCAN", "program": "dft", "known_error": "In our tests on 74 crystals, 83 quadrupole couplings of various elements lay typically 10% from the measured ones, and within 25% four times in five, though small ones can be far off."}, "notes": ["The gradients are for atoms at rest. Vzz is the tensor's principal value of largest size. A coupling is the size of eQVzz/h, for the isotope's tabulated quadrupole moment Q (Stone, IAEA, INDC(NDS)-0833, 2021).", "Spin–orbit coupling is left out, which can move the gradients at and beside W. In our tests it moved some heavy elements' by next to nothing, and Bi's in Bi₂Se₃ by over half."], "structure": {"cell": {"a": 5.182}, "sites": [["Nb", "6f", 0.2496, 0, 0.5], ["W", "1a", 0, 0, 0], ["Rh", "1b", 0.5, 0.5, 0.5]], "relaxed_in": "r²SCAN", "starting_structure": "a calculated one from the Alexandria database"}, "values": {"sites": {"Nb": {"Vzz_1e21_V_per_m2": 12.3, "asymmetry": 0.21, "Vzz_axis": "along ⟨100⟩ (towards a neighbouring Nb)", "isotope": "93Nb", "quadrupole_coupling_size_MHz": 95.0, "highest_NQR_line_MHz": 15.8}, "W": {"Vzz_1e21_V_per_m2": 0.0}, "Rh": {"Vzz_1e21_V_per_m2": 0.0}}}, "ground_state": {"method": "r²SCAN", "program": "dft", "energy_above_hull_meV_per_atom": 42, "magnetic_order": "none"}, "notes_on_the_results": {"notes": ["By Löwdin's projections, Nb's d orbitals hold 4.31 electrons, and dxy + dx²−y² − (dxz + dyz)/2 − dz² is −0.29, with z along the axis of Vzz. These counts move charge from anions to cations, so they compare only between sites with like neighbours, and to about 0.03 electron. A positive imbalance makes Vzz more positive, but uneven p orbitals, which aren't counted, often outweigh it."]}, "run_times": {"this_property": ["r²SCAN single point with electric field gradients (8 atoms, 2,662 k-points): 5 s on 16 vCPUs (AMD EPYC).", "r²SCAN single point with electric field gradients (8 atoms, 1,372 k-points): 16 s on 4 vCPUs (Intel Xeon).", "r²SCAN single point (8 atoms, 686 k-points): 17 s on 4 vCPUs (Intel Xeon).", "Together these used 3.5 vCPU-minutes."]}}